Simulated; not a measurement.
{"formula": "K2CaMgP2", "space_group": "Ibam", "property": "band gap", "method": {"name": "HSE06, without phonons or spin–orbit coupling, but for the values that name the coupling", "program": "dft", "known_error": "In our tests on 150 semiconductors to which it gave 1 to 4 eV, HSE06 missed the measured gap by 0.3 eV on average, and was up to about 1 eV too narrow in ionic ones."}, "notes": ["HSE06's band edges were sought on its k-mesh, at points where the ground state's bands lie at or near their edges, and where its own levels pointed to a narrower gap. So a place that symmetry doesn't fix is usually taken from those bands, and is only rough.", "Coordinates of k are in the reciprocal axes of the conventional cell."], "structure": {"cell": {"a": 6.738, "b": 14.777, "c": 6.671}, "sites": [["K", "8j", 0.2221, 0.3149, 0], ["Ca", "4a", 0, 0, 0.25], ["Mg", "4b", 0.5, 0, 0.25], ["P", "8j", 0.2291, 0.5931, 0]], "relaxed_in": "r²SCAN+rVV10", "starting_structure": "a calculated one from the Alexandria database"}, "values": {"band_gap_eV": 2.31, "gap_type": "indirect", "valence_top_at": "near k = (0.45, 0.05, 0)", "conduction_bottom_at": "Γ", "least_direct_gap_eV": 2.59, "least_direct_gap_at": "Γ", "band_gap_with_spin_orbit_eV": 2.31}, "ground_state": {"method": "r²SCAN+rVV10", "program": "dft", "energy_above_hull_meV_per_atom": 14, "band_gap_eV": 2.09, "magnetic_order": "none"}, "notes_on_the_results": {"notes": ["Spin–orbit coupling doesn't change the gap in r²SCAN on this structure, and so is taken not to change HSE06's."]}, "run_times": {"this_property": ["HSE06 single point with band energies (12 atoms, 32 k-points, bands at 8 k-points): 13 s on 16 vCPUs (AMD EPYC).", "r²SCAN single point, 2 runs (12 atoms): 9 s (32 k-points) and 22 s (128 k-points) on 4 vCPUs (Intel Xeon).", "r²SCAN single point with band energies, 3 runs (12 atoms, 32 k-points): from 11 s (bands at 11 k-points) to 15 s (bands at 45 k-points) on 4 vCPUs (Intel Xeon), summing to 38 s.", "r²SCAN+SOC single point with band energies (12 atoms, 32 k-points, with a search for the band edges over many further k-points): 14 s on 16 vCPUs (AMD EPYC).", "Together these used 12 vCPU-minutes.", "Of these, the runs added for a study of the band edges with spin–orbit coupling (methods run: r²SCAN, r²SCAN+SOC) used 8.3 vCPU-minutes.", "A calculation may also rest on runs that weren't added for it."]}}